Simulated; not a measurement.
{"formula": "SrLaInO4", "space_group": "Pca2_1", "property": "doping limits", "method": {"name": "r²SCAN supercells of the charged native defects, at one k-point, corrected for their size, and set against HSE06's band edges", "program": "VASP 6.6.1, with our DFT code for the band edges and the permittivity, and pydefect 0.10.1 for the correction", "known_error": "Where two crystals' limits differed by 0.75 eV or more, the one with the lower value had reached the higher measured carrier density in 26 of 26 p-type pairs, mostly against three oxides, and 36 of 47 n-type ones, and in wide gaps the limits can be too hopeful by 0.7 eV or more."}, "notes": ["The limits are from vacancies of Sr, La, In and O; interstitial Sr, La, In and O; the antisites O on Sr, O on La, O on In, Sr on O, La on O, La on Sr, In on O, In on Sr, Sr on La, Sr on In and In on La. Of the sites of O, only three were calculated. Net charges are in brackets, with any spin. With its electrons paired, each is taken at its usual charges, or, if it has none, at growing charges of both signs, up to one that is too great for it, and beyond 4 only as far as its ions' full charges lead. Unpaired electrons are tried where one of those states has a level for them. A listed state needn't be the defect's stable one anywhere in the gap, and at a high charge may include carriers that the host traps beside it. The supercell has 112 atoms, and its images lie 11.9 Å apart. There, at one mean-value k-point, away from Γ, VASP relaxed 157 defect structures with PBEsol, and then, with r²SCAN, each defect's best at each charge that it held. A relaxation stops, often at its first step in the second functional, once it is predicted to gain under 4 meV more in the first or 8 meV in the second, and that gain is counted. One that runs out of steps may have up to 50 meV left. The size correction (after Kumagai and Oba) uses a static permittivity of 17.6 to 17.9 by axis.", "A limit is the Fermi level at which the first of these native defects costs nothing, and says nothing of whether a dopant dissolves or is shallow.", "The remaining notes are on the crystal's structure and ground state.", "The gap in r²SCAN is typically 20 to 30% too narrow, by our tests."], "caution": "Some of these results are doubtful; see the notes after them.", "values": {"host_band_gap_eV": 4.31, "p_type_limit_above_valence_band_eV": 1.55, "n_type_limit_below_conduction_band_eV": 1.49, "growth_for_these_limits": "the best for each doping"}, "structure": {"cell": {"a": 12.557, "b": 5.945, "c": 5.86}, "sites": [["Sr", "4a", 0.1477, 0.2067, 0], ["La", "4a", 0.146, 0.6932, 0.4808], ["In", "4a", 0.0005, 0.2461, 0.4895], ["O", "4a", 0.0281, 0.46, 0.7804], ["O", "4a", 0.0324, 0.9511, 0.69], ["O", "4a", 0.1696, 0.3008, 0.4138], ["O", "4a", 0.1744, 0.7756, 0.0823]], "relaxed_in": "r²SCAN", "starting_structure": "a calculated one from the Materials Project"}, "ground_state": {"method": "r²SCAN", "program": "our DFT code", "energy_above_hull_meV_per_atom": 35, "magnetic_order": "none"}, "notes_on_the_results": {"notes": ["Aligned by the mean electrostatic potential, HSE06's valence-band top lies 0.64 eV below r²SCAN's, and its conduction-band bottom 0.17 eV above r²SCAN's, whose gap is 3.50 eV with the supercell's settings. The chemical potentials are bounded by the crystal's competing phases, calculated in our DFT code with r²SCAN at 0 K, and by O₂ at 1000 K and 1 bar, with free energies from CODATA and the NIST-JANAF tables. Any lower form of its own formula is ignored. These energies put the crystal 35 meV per atom above its competing phases of other formulas, so it is taken as level with them, which narrows the chemical potentials' range or fixes them.", "p-type limit: 1.55 eV, counted from the valence-band top into the gap. With the Fermi level there, La on Sr (+) costs nothing. This is with chemical potentials, counted from the elements at 0 K, of −4.85 eV for Sr, −7.56 eV for La, −3.22 eV for In and −1.10 eV for O, in equilibrium with O₂ gas at 1000 K and 1 bar, solid La₂O₃ from the Materials Project, solid SrO from the Materials Project and solid SrIn₂O₄ from the Materials Project.", "In that growth, with the Fermi level at the valence-band top, the formation energies, in the order in which the donors would pin it, are −1.55 eV for La on Sr (+), −1.40 eV for the O vacancy (2+), −0.58 eV for In on Sr (+), −1.14 eV for interstitial In (3+), −1.40 eV for In on O (5+), −1.26 eV for La on O (5+), −0.89 eV for Sr on O (4+), −0.50 eV for interstitial La (3+), 0.63 eV for In on O (4+, spin 1/2), 0.36 eV for interstitial Sr (2+), 0.96 eV for La on O (4+, spin 1/2), 1.48 eV for Sr on O (3+, spin 1/2), 1.88 eV for In on O (3+), 2.65 eV for La on O (3+), 1.06 eV for the O vacancy (+, spin 1/2), 2.19 eV for interstitial In (2+, spin 1/2), 3.60 eV for Sr on O (2+), 3.80 eV for O on Sr (2+, spin 1), 5.03 eV for In on O (2+, spin 1/2), 6.78 eV for La on O (2+, spin 1/2), 3.68 eV for O on Sr (+, spin 1/2), 4.54 eV for interstitial In (+), 5.08 eV for O on In (+, spin 1), 7.70 eV for In on O (+) and 9.88 eV for La on O (+). Where a defect costs more at a greater charge, by these energies it never takes that charge with the Fermi level in the gap. La on Sr (+) has 6 O at 2.32 to 2.70 Å, where Sr had 6 O at 2.41 to 2.78 Å.", "n-type limit: 1.49 eV, counted from the conduction-band bottom into the gap. With the Fermi level there, Sr on La (−) costs nothing. This is with chemical potentials, counted from the elements at 0 K, of −2.70 eV for Sr, −4.33 eV for La, 0.00 eV for In and −3.25 eV for O, in equilibrium with elemental In, solid La₂O₃ from the Materials Project, solid SrO from the Materials Project and solid SrIn₂O₄ from the Materials Project.", "In that growth, with the Fermi level at the conduction-band bottom, the formation energies, in the order in which the acceptors would pin it, are −1.49 eV for Sr on La (−), −2.21 eV for the La vacancy (3−), −1.28 eV for interstitial O (2−), −2.74 eV for O on La (5−), −1.03 eV for In on La (2−), −1.44 eV for the In vacancy (3−), −2.32 eV for O on In (5−), −0.62 eV for the Sr vacancy (2−), −0.30 eV for Sr on In (−), −1.05 eV for O on Sr (4−), −0.38 eV for O on In (4−, spin 1/2), −0.19 eV for O on La (4−, spin 1/2), 0.41 eV for In on La (−, spin 1/2), 1.27 eV for O on Sr (3−, spin 1/2), 1.38 eV for O on La (3−), 0.58 eV for In on Sr (−), 1.83 eV for O on In (3−), 1.70 eV for the La vacancy (2−, spin 1/2), 1.71 eV for the In vacancy (2−, spin 1/2), 1.21 eV for interstitial O (−, spin 1/2), 3.97 eV for In on O (3−), 3.00 eV for O on Sr (2−), 4.02 eV for In on O (2−, spin 1/2), 4.16 eV for O on La (2−, spin 1/2), 2.75 eV for the Sr vacancy (−, spin 1/2), 5.63 eV for O on In (2−, spin 1/2), 6.21 eV for Sr on O (2−), 4.83 eV for In on O (−), 5.74 eV for O on Sr (−, spin 1/2), 6.43 eV for Sr on O (−, spin 1/2), 7.74 eV for O on La (−), 8.03 eV for O on In (−) and 8.07 eV for La on O (−). For a lower form of Sr on O (2−), Sr on O (4−), a lower form of La on O (−) and La on O (3−) there is only a rough estimate from PBEsol, by which each would pin the Fermi level later. Sr on La (−) has 6 O at 2.47 to 2.76 Å, where La had 6 O at 2.38 to 2.68 Å.", "HSE06 often falls short in a gap this wide. DD-RSH-CAM, a hybrid whose exact exchange follows the crystal's screening in r²SCAN, puts the band edges 5.5 eV apart, by our DFT code and without spin–orbit coupling. In oxides that is often 0.5 eV or more too wide. With its edges in place of HSE06's, the same defects would give a p-type limit of 2.39 eV and an n-type limit of 1.86 eV. In our tests on four oxides and nitrides, published n-type limits lay within about 0.2 eV of DD-RSH-CAM's, and three p-type ones between the two hybrids'.", "O on Sr (4+), O on Sr (3+), O on La (+), O on La (3+), O on La (2+), O on In (3+) and O on In (2+) are left out, since each doesn't hold that charge here, and takes electrons from the valence band or from distant atoms. Whether a defect holds a charge was tested only in PBEsol or r²SCAN, so a state that is left out might be held with the Fermi level between r²SCAN's band edge and HSE06's. One of the runs for O on Sr (4−) gave no usable energy, so a cheaper form may have been missed. A hole or an electron in a wide orbital that is made of a band's own states is taken to move with that band's edge from r²SCAN to HSE06. The formation energies above include that change, which is 0.64 eV for O on Sr (2+, spin 1), 0.64 eV for the La vacancy (2−, spin 1/2) and 0.64 eV for O on In (2−, spin 1/2)."]}, "run_times": {"this_property": ["Our DFT code, r²SCAN single point (28 atoms, 24 k-points): 27 s on 4 vCPUs (Intel Xeon 6975P-C).", "Our DFT code, HSE06 single point with band energies (28 atoms, 18 k-points, bands at 1 k-point): 2.5 min on 16 vCPUs (AMD EPYC).", "Our DFT code, r²SCAN single point with band energies (28 atoms, 75 k-points, bands at 4 k-points): 16 s on 4 vCPUs (AMD EPYC 9R05).", "Our DFT code, r²SCAN DFPT Γ-point phonons, permittivity and Born charges with their ground state (28 atoms, 24 k-points, further k-points of its own for the field's response): 7.1 min on 4 vCPUs (Intel Xeon 6975P-C).", "pydefect, finite-size charge corrections, 218 runs: 2 to 5 s each on 4 vCPUs (AMD EPYC), summing to 12 min.", "Our DFT code, r²SCAN DFPT permittivity and Born charges with their ground state (28 atoms, 24 k-points, further k-points of its own for the field's response): 62 s on 16 vCPUs (AMD EPYC).", "Our DFT code, RPA@r²SCAN dielectric matrix at one q-point with its ground state (28 atoms, 2 k-points, 1,825 empty bands, 150 eV screening cutoff): 89 s on 16 vCPUs (AMD EPYC).", "Our DFT code, DD-RSH-CAM single point (28 atoms, 18 k-points): 3.0 min on 16 vCPUs (Intel Xeon 6975P-C).", "Our DFT code, DD-RSH-CAM's screened stand-in single point with band energies (28 atoms, 18 k-points, bands at 1 k-point): 4.8 min on 16 vCPUs (Intel Xeon).", "Its runs, timed or not, include those on the perfect crystal, and any on an element, but not those behind its hull of competing phases."]}}